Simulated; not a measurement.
{"formula": "CsCa(N3)3·H2O", "space_group": "P-1", "property": "Seebeck coefficient against doping and temperature", "of": {"carriers": "holes"}, "method": {"name": "Boltzmann equation at a constant relaxation time, on r²SCAN's bands with spin–orbit coupling", "program": "The DFT code and BoltzTraP2 26.3.1", "known_error": "In our only tests with gaps over 1 eV in r²SCAN, on three oxides and TiCoSb, whose gaps reach 2.2 eV, it fell short of all 14 measured coefficients, typically by a third. Our checks add no k-points between the lines that a note describes, so a value can occasionally be off by several times what they show, above all where many bands cross near an edge, as in a supercell."}, "notes": ["Each mass is that of one parabolic band with as many holes and the same conductivity or Seebeck coefficient.", "The values without an axis are for grains of all orientations side by side. In so low a symmetry the axes are the conductivity's principal ones, which are found anew at each doping and temperature.", "While one sign of carrier conducts, the coefficient depends on how the relaxation time changes with energy, and not on its length. The second set of values has scattering in proportion to the density of states, which in doped crystals missed measurements by more, nearly always falling short, and sometimes had the wrong sign.", "Doping only moves the Fermi level in the static crystal's bands, which is crude at 10²¹ per cm³. Phonon drag and polarons are left out, and whether the crystal can be so doped or so heated isn't calculated.", "The remaining notes are on the crystal's structure and ground state.", "r²SCAN makes azides too stable beside N₂. So an azide can seem stable though the real one would release energy by giving off N₂.", "The gap in r²SCAN is typically 20 to 30% too narrow, by our tests."], "caution": "Some of these results are doubtful; see the notes after them.", "structure": {"cell": {"a": 6.835, "b": 7.569, "c": 8.793, "alpha": 71.24, "beta": 82.72, "gamma": 80.39}, "sites": [["Cs", "2i", 0.2424, 0.1806, 0.0956], ["Ca", "2i", 0.3097, 0.1871, 0.6], ["O", "2i", 0.1075, 0.4019, 0.7208], ["N", "2i", 0.0408, 0.8172, 0.4472], ["N", "2i", 0.1852, 0.8664, 0.4661], ["N", "2i", 0.2297, 0.6192, 0.893], ["N", "2i", 0.2559, 0.7743, 0.8705], ["N", "2i", 0.2799, 0.9313, 0.8504], ["N", "2i", 0.3077, 0.436, 0.3387], ["N", "2i", 0.3326, 0.9187, 0.4826], ["N", "2i", 0.3905, 0.5704, 0.2908], ["N", "2i", 0.4709, 0.7044, 0.2421], ["H", "2i", 0.026, 0.5419, 0.3113], ["H", "2i", 0.1565, 0.4909, 0.7612]], "relaxed_in": "r²SCAN", "starting_structure": "a measured one from the Crystallography Open Database"}, "values": {"net_doping_per_cm3": [1e+18, 1e+19, 1e+20, 1e+21], "seebeck_coefficient_microvolt_per_K": {"300 K": [705, 507, 309, 117], "600 K": [788, 590, 392, 199], "900 K": [844, 646, 448, 254]}, "seebeck_coefficient_with_scattering_by_density_of_states_microvolt_per_K": {"300 K": [661, 462, 266, 77], "600 K": [743, 544, 346, 152], "900 K": [803, 604, 406, 213]}, "seebeck_coefficient_by_axis_microvolt_per_K": {"best conducting": {"300 K": [703, 505, 307, 112], "600 K": [772, 574, 376, 181], "900 K": [824, 626, 428, 234]}, "second": {"300 K": [704, 505, 308, 119], "600 K": [805, 607, 410, 220], "900 K": [862, 663, 465, 269]}, "third": {"300 K": [723, 525, 328, 145], "600 K": [838, 639, 442, 251], "900 K": [893, 694, 496, 302]}}, "conductivity_over_relaxation_time_1e18_per_ohm_m_s": {"300 K": [0.004, 0.04, 0.39, 3.0], "600 K": [0.0021, 0.021, 0.2, 1.8], "900 K": [0.0014, 0.014, 0.14, 1.3]}, "conductivity_over_relaxation_time_by_axis_1e18_per_ohm_m_s": {"best conducting": {"300 K": [0.0082, 0.082, 0.8, 6.3], "600 K": [0.004, 0.04, 0.39, 3.4], "900 K": [0.0025, 0.025, 0.24, 2.2]}, "second": {"300 K": [0.0026, 0.026, 0.26, 2.0], "600 K": [0.0015, 0.015, 0.14, 1.3], "900 K": [0.0011, 0.011, 0.11, 1.0]}, "third": {"300 K": [0.0011, 0.011, 0.11, 0.88], "600 K": [0.00075, 0.0075, 0.075, 0.69], "900 K": [0.00064, 0.0064, 0.064, 0.62]}}, "fermi_level_below_the_valence_band_top_eV": {"300 K": [-0.16, -0.1, -0.04, 0.03], "600 K": [-0.38, -0.26, -0.14, -0.02], "900 K": [-0.63, -0.45, -0.27, -0.08]}, "conductivity_mass_in_electron_masses": {"300 K": [7.1, 7.1, 7.3, 9.3], "600 K": [14, 14, 14, 16], "900 K": [20, 20, 20, 22]}, "seebeck_mass_in_electron_masses": {"300 K": [5.2, 5.2, 5.1, 4.3], "600 K": [4.9, 4.9, 4.9, 4.8], "900 K": [5.0, 5.0, 5.0, 5.0]}, "highest_power_factor_over_relaxation_time_1e10_W_per_m_K2_s": {"300 K": 5.3, "600 K": 7.1, "900 K": 8.2}, "doping_at_that_power_factor_per_cm3": {"300 K": 4e+20, "600 K": 1e+21, "900 K": 1e+21}, "seebeck_coefficient_at_that_power_factor_microvolt_per_K": {"300 K": 189, "600 K": 199, "900 K": 254}, "gap_of_these_bands_eV": 4.5}, "ground_state": {"method": "r²SCAN", "program": "dft", "energy_above_hull_meV_per_atom": 206, "magnetic_order": "none"}, "notes_on_the_results": {"notes": ["The holes are so heavy that they may hop rather than move in bands, which the calculation assumes.", "The bands have a gap of 4.50 eV, against a gap of 4.50 eV without spin–orbit coupling.", "Within 0.3 eV of their top, the valence bands have maxima at the zone-boundary point k = (0.5, 0.5, 0) (one valley), at the zone-boundary point k = (0, 0.5, 0) (one valley, 0.10 eV lower), at a point near k = (0.07, −0.18, 0.17) (2 valleys, 0.16 eV lower), at a point near k = (0.48, 0.15, −0.33) (2 valleys, 0.19 eV lower) and further off at other points. Here k is in the reciprocal axes of the conventional cell. Valleys with a barrier of under 15 meV between them count as one. Where two bands cross, the interpolation can make the crossing look like a valley.", "The sums count the calculated bands' states within 1.2 eV of the band edges, with BoltzTraP2's limit on the Fermi function's argument (fd._FD_XMAX) set to 60. For the second set, our script finds the mean squared velocity at each energy in bins of 0.005 meV, on up to eight randomly shifted k-meshes.", "BoltzTraP2 interpolated the bands from 1,035 k-points that symmetry leaves distinct, and misses further points near the edges by about 1 meV. The crystal's lattice planes lie up to 8.3 Å apart, so each k-point near a band edge was put on a line of 16 across the zone, at right angles to those planes. As a check, the sums were repeated with lines of half as many, and with a Fourier series that is smoother from one line to the next, each time with other random shifts. That changes the given tables of Seebeck coefficients and conductivities by 2% or less, with a coefficient's size taken as at least 86 μV/K and at most 500.", "The highest power factor is sought among the dopings of 10¹⁷ to 10²¹ per cm³ that give the coefficient the carriers' own sign, and leave the Fermi level within 0.5 eV of the gap. At 600 and 900 K it is still rising at one of those limits."]}, "run_times": {"this_property": ["r²SCAN+SOC single point with band energies, 3 runs (28 atoms, 24 k-points): from 22 s (bands at 7 k-points) to 3.2 min (bands at 164 k-points) on 16 vCPUs (Intel Xeon), summing to 4.9 min.", "r²SCAN+SOC single point with band energies, 4 runs (28 atoms, 24 k-points): from 3.4 min (bands at 211 k-points) to 6.9 min (bands at 212 k-points) on 16 vCPUs (Intel Xeon), summing to 20 min.", "BoltzTraP2, band interpolation and Boltzmann transport, 3 runs (28 atoms, 21 bands): from 22 s (519 irreducible k-points) to 27 s (1,035 irreducible k-points) on 4 vCPUs (AMD EPYC), summing to 73 s.", "BoltzTraP2, band interpolation and search for valleys (28 atoms, 21 bands, 194 irreducible k-points): 3 s on 4 vCPUs (Intel Xeon).", "Together these used 6.8 vCPU-hours."]}}